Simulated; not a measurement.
{"formula": "Sr2OSe", "space_group": "P4/nmm", "property": "large polarons", "method": {"name": "r²SCAN+rVV10, by Fröhlich's model and Feynman's solution of it, from the band masses, the Born charges and the vibrations at Γ, with the response to a field in r²SCAN", "program": "dft", "known_error": "In our tests on six simple semiconductors and halides, the electrons' coupling lay within 20% of the value that follows from measurements in five (listed by Devreese, arXiv:cond-mat/0004497) and was half of it in CuCl (whose measured phonon we took from memory), and holes, edges of d or f bands and compounds of Pb, Bi or Po weren't tested."}, "notes": ["Spin–orbit coupling is left out. Where an edge is made of the levels of Se, other than s levels, it can change that carrier's mass severalfold, and the other values change with the mass.", "Masses are in electron masses, at the polar phonons' energy from each band edge, and α is the Fröhlich coupling. The model leaves out short-range forces, which can trap a carrier whatever its α.", "Here k is in the reciprocal vectors of the cell that is given.", "The remaining notes are on the crystal's structure and ground state.", "The gap in r²SCAN+rVV10 is typically 20 to 30% too narrow, by our tests."], "caution": "Some of these results are doubtful; see the notes after them.", "structure": {"origin_choice": 2, "cell": {"a": 4.622, "c": 9.151}, "sites": [["Sr", "2a", 0.75, 0.25, 0], ["Sr", "2c", 0.25, 0.25, 0.3432], ["O", "2c", 0.25, 0.25, 0.0884], ["Se", "2c", 0.25, 0.25, 0.6902]], "relaxed_in": "r²SCAN+rVV10", "starting_structure": "a calculated one from the Alexandria database"}, "values": {"electron_frohlich_coupling": 2.35, "electron_polaron_binding_meV": 78, "electron_polaron_mass_m_e": 0.72, "hole_frohlich_coupling": 4.7, "hole_polaron_binding_meV": 161, "hole_polaron_mass_m_e": null, "mean_longitudinal_polar_phonon_meV": 32}, "ground_state": {"method": "r²SCAN+rVV10", "program": "dft", "energy_above_hull_meV_per_atom": 71, "magnetic_order": "none"}, "notes_on_the_results": {"notes": ["ε∞ is 4.31 and ε₀ is 14.0, and 1/ε∞ − 1/ε₀, as a mean over directions, is 0.160. The longitudinal polar modes that screen most lie between 17 and 59 meV. One mean stands for them only roughly.", "Electrons, at Γ: the conductivity mass is 0.43, and α uses ⟨√m⟩² = 0.47. Summed over the polar modes, α is 2.35, and with a mean phonon of 32 meV the length √(ħ/2mω) is 16.0 Å. The polaron is bound by 77.5 meV, and its mass is 0.72. With the band's anisotropy, the coupling is taken to add to the polaron's mass as α = 2.58 would in a round band. By direction and band, the masses run from about 0.33 to 1.1 or more, so one mass stands for them only roughly.", "Holes, at a point near k = (0.13, 0, 0): the conductivity mass is 1.1, and α uses ⟨√m⟩² = 1.9. Summed over the polar modes, α is 4.70, and with a mean phonon of 32 meV the length √(ħ/2mω) is 8.0 Å. The polaron is bound by 161 meV, and its mass is 39. With the band's anisotropy, the coupling is taken to add to the polaron's mass as α = 8.16 would in a round band. By direction and band, the masses run from about 0.37 to 7.2 or more, so one mass stands for them only roughly. The polaron's mass counts as no value, since at so strong a coupling it rises steeply with any error in α, and the carrier may trap itself."]}, "run_times": {"this_property": ["r²SCAN+rVV10 finite-difference Γ-point phonons with their ground state (8 atoms, 64 k-points): 17 s on 16 vCPUs (AMD EPYC).", "r²SCAN DFPT permittivity and Born charges with their ground state (8 atoms, 64 k-points, further k-points of its own for the field's response): 38 s on 4 vCPUs (Intel Xeon).", "r²SCAN+rVV10 single point with band energies, 2 runs (8 atoms, 75 k-points): 10 s (bands at 1 k-point) and 20 s (bands at 49 k-points) on 4 vCPUs (Intel Xeon).", "r²SCAN+rVV10 single point with band energies (8 atoms, 75 k-points, bands at 99 k-points): 5 s on 16 vCPUs (AMD EPYC).", "Together these used 10 vCPU-minutes."]}}